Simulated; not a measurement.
{"formula": "V4CoGaC2", "space_group": "P-6m2", "property": "magnetic moments under pressure", "method": {"name": "r²SCAN, from cells of slightly less and more volume with the shape and atoms relaxed, at 0 K", "program": "dft", "known_error": "In our tests of r²SCAN on three strongly magnetic metals, the net moment's fall with pressure was within 12% of the measured one in two of them, but three times too small in YFe₂, and in 29 crystals whose d ln m/d ln V was 1 or more, another meta-GGA found no magnetic order in half, and typically differed by a factor of two in the rest."}, "notes": ["The remaining notes are on the crystal's structure and ground state.", "r²SCAN puts the magnetic metals Cr, Fe and Co too low in energy beside many of their compounds, so one that has been made can seem unstable, most of all where that element is among its competing phases.", "A non-collinear magnetic order, of which none was calculated, may be lower.", "r²SCAN can give a metal moments that are too large, or that the real one lacks, and can choose the wrong order."], "caution": "The crystal's structure or ground state is in some doubt; see the notes after the results.", "values": {"log_moment_slope_with_log_volume": 2.65, "hydrostatic_bulk_modulus_GPa": 199}, "structure": {"cell": {"a": 2.875, "c": 12.616}, "sites": [["V", "2g", 0, 0, 0.3329], ["V", "2h", "1/3", "2/3", 0.1536], ["Co", "1a", 0, 0, 0], ["Ga", "1d", "1/3", "2/3", 0.5], ["C", "2i", "2/3", "1/3", 0.2436]], "relaxed_in": "r²SCAN", "starting_structure": "a calculated one from the Open Quantum Materials Database"}, "ground_state": {"method": "r²SCAN", "program": "dft", "energy_above_hull_meV_per_atom": 84, "magnetic_order": "antiferromagnetic"}, "notes_on_the_results": {"notes": ["With 2% less and more volume (steps of 0.02 in ln V), and the shape and atoms relaxed, in the same magnetic order, the pressure changes by +4.18 and −3.79 GPa, which is a bulk modulus of 199 GPa. Each 1% of volume changes a by 0.33% and c by 0.34%.", "The integral of the spin density's size, which is 0.27 μB per atom, changes by −5.25% when squeezed and by +5.35% when stretched, so d ln m/d ln V is 2.65.", "The remaining notes are on the crystal's structure and ground state.", "In its magnetic order, a distortion shifts atoms by up to 0.06 Å, which is averaged out in the structure that is given."]}, "run_times": {"this_property": ["r²SCAN relaxation in a fixed cell, 6 runs (32 atoms, 252 k-points, spin-polarised): from 4.2 min (2 steps) to 13 min (5 steps) on 16 vCPUs (Intel Xeon), summing to 44 min."]}}